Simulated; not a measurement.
{"formula": "Li2GdDyF8", "space_group": "I-4", "property": "magnetic ground state among collinear orders", "method": {"name": "r²SCAN", "program": "our DFT code", "known_error": "On compounds whose moments are Gd's in our tests, it told rightly whether a magnet has a net moment or is an antiferromagnet in 74 of 88, and gave a net moment to 14 of the 68 antiferromagnets. Its competing phases and elements may have used any of our builds. Put on one zero, their energies agreed within 0.13 meV per atom in nine of ten, but about one magnetic run in fifty ended in another state."}, "notes": ["The moments are spins alone, and a site's is that within a sphere whose radius is about 0.4 of its atom's shortest bond.", "Dy is calculated as trivalent, with its 4f electrons held in the core, so their moment and levels are left out. Its PAW file is pslibrary's, regenerated with an added f projector that was set by agreement with VASP.", "The gap in r²SCAN is usually too narrow, but the 4f levels that are left out, above all Pr's and Tb's, can really lie inside a wide gap, and make the real one narrower still."], "caution": "Some of these results are doubtful; see the notes after them.", "values": {"magnetic_order_without_the_4f_moments_of_Dy": "ferromagnetic", "kind_of_order_is_decided_in_this_method": false, "net_moment_without_the_4f_moments_of_Dy_μB_per_formula_unit": 7.0, "magnetisation_without_the_4f_moments_of_Dy_T": 0.56, "site_moments_without_the_4f_moments_of_Dy_μB": {"Gd": 6.87}}, "structure": {"cell": {"a": 5.18, "c": 10.827}, "sites": [["Li", "2a", 0, 0, 0], ["Li", "2c", 0, 0.5, 0.25], ["Gd", "2b", 0, 0, 0.5], ["Dy", "2d", 0, 0.5, 0.75], ["F", "8g", 0.1582, 0.2799, 0.9177], ["F", "8g", 0.1657, 0.7798, 0.329]], "relaxed_in": "r²SCAN", "starting_structure": "a calculated one from the Alexandria database"}, "ground_state": {"method": "r²SCAN", "program": "our DFT code", "energy_above_hull_meV_per_atom": 2}, "notes_on_the_results": {"notes": ["The magnetic order is undecided, since the lowest states are too close to rank with confidence. One of them has opposed spins and no net moment, and the values are for another.", "This is the lowest state found from four collinear starts. With the full k-points, and relaxed only where that promised a gain, the best other state, in which the share of Gd–Gd pairs that are opposed is half at 5.18 Å and half at 6.54 Å, lies within 0.1 meV per Gd of it."]}}